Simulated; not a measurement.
{"title": "Electromigration barriers: the Li adatom on Al3Li(110)", "crystal": {"formula": "Al3Li", "structure": "L12", "space group": "Pm-3m (221)", "r²SCAN conventional cell's edges in Å, and its angles": [4.001, 4.001, 4.001, 90.0, 90.0, 90.0]}, "face": "A bare cut whose top atoms have shifted to the lowest form that was found within its own cell, 0.07 J/m² under the relaxed ideal cut in r²SCAN. The learned potentials PET-MAD and PET-OMat proposed such forms, and DFT relaxed their lowest few. Such a form can have a whole layer shifted, or two atoms exchanged. There was no search for a wider reconstruction or for segregation. It has Al and Li outermost. The face was chosen before that search, among relaxed ideal cuts. Of this plane's 2 cuts this was the lowest in r²SCAN, at the exact composition. Those cuts are all between whole layers. A face with only part of its top layer wasn't among them, and can be lower.", "method": "Plane-wave PAW DFT, in a periodic slab of 84 atoms, 8.7 Å thick, with its lowest layers held, about 15 Å of vacuum and a dipole correction, at the perfect crystal's lattice at 0 K, with no spin–orbit coupling or zero-point energy. The learned potential PET-MAD proposed the starting structures, and gives none of the values. Structures and vibrations are r²SCAN's, without spin, with 0.25 eV of Gaussian smearing and k-points about 0.26 Å⁻¹ apart. Energies are single points on an interpolated mesh that is twice as fine, extrapolated from 0.15 eV of smearing to none, each with a search for lower electronic and magnetic states at 0.28 Å⁻¹. PBEsol and RPBE take those structures, scaled to their own volumes of the crystal. The smooth cutoff's middle is 360 eV in r²SCAN and 360 eV in the others.", "lab_check": "This method missed its lab check. The main method differed from 11 measured barriers of a metal's own adatom, on faces of Al, Cu, Ir, Rh and W, by 22% on average (9 too high), and gave no value for 1 more. Our limit for passing is 20%. Vacancies, formation energies and compounds' faces are unchecked.", "our_tests": "In r²SCAN, on pure metals, larger slabs moved 47 defects' easiest barriers on average by 5% of their mean size (0.29 eV at most, and 8 by over 10%), their formation energies by 10% (0.22 eV, and 22), and 39 activation energies by 4% (0.28 eV, and 7). Denser k-points moved barriers and activation energies by under 1% on average, and δD's prefactor by up to twofold. Compounds' faces weren't tested so. A search can miss a lower form or route. ", "about": "As this defect travels it carries 1 Li atom with it. A migration barrier is the highest saddle of the lowest route found on which the defect advances without end, over the lowest form that has the same atoms, which needn't lie on that route. How much it carries depends on its number too, so the activation energy adds its formation energy, with atoms taken from or given to the bulk. That is an effective energy at 300 °C, with the chemical potentials that the bulk's single defects set at the exact composition. δD is its number per area in equilibrium, with its vibrations' entropy, times its diffusion coefficient and an atom's volume, on a terrace with no steps or thermal expansion. Neither δD nor the activation energy is given where it forms for under 0.15 eV in this slab, since a face with so cheap a defect wouldn't stay in this form. Rates are from classical harmonic transition-state theory, with the forms in equilibrium with each other, and are poor for barriers under about 0.15 eV. All methods use r²SCAN's vibrations of all the free atoms, in which any mode under 1.0 THz counts as that, but for a saddle's unstable one. Diffusion is that of a walk on the listed hops. A hop with no prefactor of its own takes that of r²SCAN's limiting one, and a form with no vibrations of its own takes the entropy of r²SCAN's lowest. The walk's count of parallel paths can be threefold off. The temperatures stand for a working chip, an accelerated test and the hottest step in making its wiring, at zero pressure. The current's force isn't calculated here. Lengths are in Å, volumes in Å³, charges in e and moments in μB. Bader charges are rough, and are left out where the program found their basins unstable.", "search": {"about": "The potential tried the extra atom's hops, alone and in exchange with a neighbour. The defect could have at most two further misplaced atoms or empty sites, within about 5 Å, and no deeper than 1.6 Å. That width left out its displaced neighbours. A second search, from another seed, went on from the first. It sought no saddle over 7 eV. r²SCAN screened the likely hops by single points, and refined the lowest routes by climbing-image elastic bands.", "on the potential": {"forms": 2, "elastic bands": 7}, "in r²SCAN": {"single points": 5, "relaxations": 2, "elastic bands": 1}}, "effective formation energy of its lowest form, eV": {"RPBE": -0.04}, "supercell": [[12.0029, 0.0, 0.0], [0.0, 11.3165, 0.0], [0.0, 0.0, 23.0]], "top layers of the clean face, in r²SCAN": {"Li": {"mean Bader charge": 0.87}, "Al": {"mean Bader charge": -0.4}}, "forms, with energies over each method's lowest": [{"form": 1, "energy, eV": {"r²SCAN": 0.0, "PBEsol": 0.0, "RPBE": 0.0}, "in r²SCAN": {"parts": [{"part": "Li adatom", "height over the top": 1.06, "straight beneath": "no atom", "neighbours": {"Al": "2 at 2.60, 2 at 3.03"}, "Bader charge": 0.86}], "structure": {"elements, in order": "Li12Al24Li13Al36", "positions": [[0.0, 2.8291, 6.5], [0.0, 0.0, 9.3291], [0.0, 8.4873, 6.5], [0.0, 5.6582, 9.3291], [4.001, 2.8291, 6.5], [4.001, 0.0, 9.3291], [4.001, 8.4873, 6.5], [4.001, 5.6582, 9.3291], [8.0019, 2.8291, 6.5], [8.0019, 0.0, 9.3291], [8.0019, 8.4873, 6.5], [8.0019, 5.6582, 9.3291], [0.0, 0.0, 6.5], [2.0005, 4.2437, 7.9146], [2.0005, 1.4146, 7.9146], [0.0, 2.8291, 9.3291], [0.0, 5.6582, 6.5], [2.0005, 9.9019, 7.9146], [2.0005, 7.0728, 7.9146], [0.0, 8.4873, 9.3291], [4.001, 0.0, 6.5], [6.0015, 4.2437, 7.9146], [6.0015, 1.4146, 7.9146], [4.001, 2.8291, 9.3291], [4.001, 5.6582, 6.5], [6.0015, 9.9019, 7.9146], [6.0015, 7.0728, 7.9146], [4.001, 8.4873, 9.3291], [8.0019, 0.0, 6.5], [10.0024, 4.2437, 7.9146], [10.0024, 1.4146, 7.9146], [8.0019, 2.8291, 9.3291], [8.0019, 5.6582, 6.5], [10.0024, 9.9019, 7.9146], [10.0024, 7.0728, 7.9146], [8.0019, 8.4873, 9.3291], [0.0079, 2.8326, 12.1345], [-0.0238, 2.8354, 15.2146], [0.0078, 8.4836, 12.1345], [-0.0237, 8.4804, 15.2146], [3.9931, 2.8326, 12.1346], [4.0243, 2.8356, 15.2144], [3.9932, 8.4836, 12.1346], [4.0241, 8.4806, 15.2144], [8.0019, 2.8167, 12.1016], [8.002, 2.8212, 15.2306], [8.0019, 8.4995, 12.1016], [8.0018, 8.4949, 15.2306], [2.0004, 5.658, 16.3192], [2.0005, 1.4336, 10.7388], [2.0005, 4.2286, 10.7523], [0.0017, -0.0001, 12.1214], [2.0004, 4.2483, 13.6425], [-0.004, -0.0004, 14.8706], [2.0004, 1.4288, 13.5954], [2.0005, 7.0878, 10.7523], [2.0005, 9.8827, 10.7388], [0.0069, 5.6581, 12.1266], [2.0005, 9.8873, 13.5955], [-0.1452, 5.6579, 14.8436], [2.0004, 7.0677, 13.6425], [5.9965, 1.4332, 10.7355], [5.9971, 4.2329, 10.7371], [3.9992, -0.0001, 12.1214], [6.0439, 4.2112, 13.5612], [4.0047, -0.0002, 14.8706], [6.0101, 1.4176, 13.5804], [5.9971, 7.0835, 10.7371], [5.9965, 9.8832, 10.7355], [3.994, 5.6581, 12.1266], [6.0101, 9.8986, 13.5804], [4.1459, 5.6581, 14.8436], [6.0439, 7.1049, 13.5612], [10.0073, 1.4332, 10.7354], [10.0067, 4.2329, 10.7371], [8.0019, -0.0001, 12.1175], [9.9598, 4.2111, 13.5611], [8.0019, -0.0002, 14.8746], [9.9937, 1.4176, 13.5803], [10.0068, 7.0835, 10.737], [10.0073, 9.8832, 10.7355], [8.0019, 5.6581, 12.1112], [9.9936, 9.8985, 13.5803], [8.0019, 5.658, 14.879], [9.9599, 7.1049, 13.5612]]}}}, {"form": 2, "energy, eV": {"r²SCAN": 0.53, "PBEsol": 0.47, "RPBE": 0.49}, "in r²SCAN": {"parts": [{"part": "Li adatom", "height over the top": 0.51, "straight beneath": "no atom", "neighbours": {"Al": "2 at 2.74, 2 at 3.05", "Li": "1 at 2.76, 1 at 2.93"}}], "dumbbell": "Li and Li share Li's site, 2.76 Å apart.", "other atoms far off any site, with that distance": [["Li", 1.47]]}}], "hops, with energies likewise": [{"hop": 1, "from form": 2, "to form": 1, "moves": ["Li goes 2.95 Å", "Li goes 1.46 Å, from off the sites to Li's site"], "saddle, eV": {"r²SCAN": 0.55, "PBEsol": 0.5, "RPBE": 0.51}, "r²SCAN Vineyard prefactor from form 1, THz": 10.0}], "directions": {"along [001]": {"the hops in one period of r²SCAN's route, each in some orientation and sense": [1, 1], "limiting hop": {"r²SCAN": 1, "PBEsol": 1, "RPBE": 1}, "migration barrier, eV": {"r²SCAN": 0.55, "PBEsol": 0.5, "RPBE": 0.51, "spread": "0.06 eV, or 11% of their mean size"}, "rates": {"r²SCAN unstable mode, i THz": 2.7, "r²SCAN Vineyard prefactor from form 1, in the fixed cell, THz": 10.0, "log10 of the passages over one such saddle each way, per second, over the number of defects in the lowest form": {"100 °C": {"r²SCAN": 5.5, "PBEsol": 6.3, "RPBE": 6.1, "spread": 0.8}, "300 °C": {"r²SCAN": 8.2, "PBEsol": 8.7, "RPBE": 8.5, "spread": 0.5}, "400 °C": {"r²SCAN": 8.9, "PBEsol": 9.3, "RPBE": 9.2, "spread": 0.4}}}, "log10 of the defect's own diffusion coefficient at 300 °C, in cm²/s": {"r²SCAN": -6.6, "PBEsol": -6.1, "RPBE": -6.3}, "limiting saddle, in r²SCAN": {"moving atoms": [{"element": "Li", "off the straight line": 0.25, "neighbours": {"Al": "1 at 2.68, 2 at 2.97, 1 at 3.40", "Li": "1 at 2.78, 1 at 2.80"}, "Bader charge": 0.86}, {"element": "Li", "off the straight line": 0.04, "neighbours": {"Al": "1 at 2.71, 1 at 2.73, 1 at 2.91, 1 at 2.93", "Li": "1 at 2.80, 1 at 3.13"}, "Bader charge": 0.85}], "structure": {"elements, in order": "Li12Al24Li13Al36", "positions": [[0.0, 2.8291, 6.5], [0.0, 0.0, 9.3291], [0.0, 8.4873, 6.5], [0.0, 5.6582, 9.3291], [4.001, 2.8291, 6.5], [4.001, 0.0, 9.3291], [4.001, 8.4873, 6.5], [4.001, 5.6582, 9.3291], [8.0019, 2.8291, 6.5], [8.0019, 0.0, 9.3291], [8.0019, 8.4873, 6.5], [8.0019, 5.6582, 9.3291], [0.0, 0.0, 6.5], [2.0005, 4.2437, 7.9146], [2.0005, 1.4146, 7.9146], [0.0, 2.8291, 9.3291], [0.0, 5.6582, 6.5], [2.0005, 9.9019, 7.9146], [2.0005, 7.0728, 7.9146], [0.0, 8.4873, 9.3291], [4.001, 0.0, 6.5], [6.0015, 4.2437, 7.9146], [6.0015, 1.4146, 7.9146], [4.001, 2.8291, 9.3291], [4.001, 5.6582, 6.5], [6.0015, 9.9019, 7.9146], [6.0015, 7.0728, 7.9146], [4.001, 8.4873, 9.3291], [8.0019, 0.0, 6.5], [10.0024, 4.2437, 7.9146], [10.0024, 1.4146, 7.9146], [8.0019, 2.8291, 9.3291], [8.0019, 5.6582, 6.5], [10.0024, 9.9019, 7.9146], [10.0024, 7.0728, 7.9146], [8.0019, 8.4873, 9.3291], [-0.011, 2.8304, 12.1868], [0.0057, 8.4943, 12.1317], [0.0053, 8.4864, 15.25], [4.0259, 2.8265, 12.0897], [4.3245, 2.8033, 15.0996], [3.9898, 8.4954, 12.1363], [3.9767, 8.4753, 15.2391], [7.987, 2.8241, 12.0627], [7.8736, 2.8206, 15.1373], [8.0067, 8.4807, 12.1386], [8.0143, 8.4791, 15.238], [-1.0266, 2.8063, 15.5853], [1.7163, 3.2639, 15.9454], [1.998, 1.437, 10.7464], [1.9997, 4.2297, 10.7149], [0.0074, 0.0154, 12.1521], [2.0545, 4.2321, 13.4745], [-0.0095, 0.1608, 14.914], [2.0476, 1.4628, 13.6132], [1.9948, 7.0936, 10.7589], [1.9927, 9.8922, 10.7575], [-0.0045, 5.6538, 12.1359], [1.9742, 9.9262, 13.6431], [0.0079, 5.4626, 14.8918], [1.9745, 7.0647, 13.6345], [6.0011, 1.4156, 10.7244], [6.0025, 4.2402, 10.7245], [3.9904, -0.002, 12.1375], [6.0292, 4.262, 13.5244], [4.0136, 0.0171, 14.901], [6.0325, 1.3809, 13.5214], [5.9958, 7.0955, 10.7421], [5.9947, 9.8776, 10.739], [4.0051, 5.6744, 12.1299], [5.9919, 9.8724, 13.6008], [3.9679, 5.589, 14.9061], [5.9815, 7.0805, 13.6182], [10.0051, 1.4255, 10.7278], [10.0025, 4.2301, 10.7262], [8.0023, -0.0307, 12.1158], [9.922, 4.2398, 13.5186], [8.0024, -0.0219, 14.8834], [9.9272, 1.4011, 13.5213], [10.0138, 7.0906, 10.7536], [10.0142, 9.8817, 10.7496], [7.9995, 5.6781, 12.1175], [10.0349, 9.8936, 13.619], [8.0012, 5.6655, 14.8858], [10.0402, 7.0651, 13.6332]]}}}, "across [001]": {"the hops in one period of r²SCAN's route, each in some orientation and sense": [1, 1], "limiting hop": {"r²SCAN": 1, "PBEsol": 1, "RPBE": 1}, "energies and rates": "the same as along [001]", "log10 of the defect's own diffusion coefficient at 300 °C, in cm²/s": {"r²SCAN": -6.3, "PBEsol": -5.8, "RPBE": -6.0}}}, "for reference, copper's adatom on (111), calculated alike": {"migration barrier, eV": {"r²SCAN": 0.05, "PBEsol": 0.05, "RPBE": 0.05}, "activation energy, with its formation, eV": {"r²SCAN": 0.94, "PBEsol": 0.99, "RPBE": 0.75}}, "doubts": ["Some of these results are doubtful; see the notes after them."], "notes_on_the_results": {"doubts": ["In r²SCAN the Al vacancy on (110) forms for under 0.15 eV, so in equilibrium this face wouldn't stay in this form.", "In r²SCAN the Li adatom on (110) forms for under 0.15 eV, so in equilibrium this face wouldn't stay in this form."]}, "run_times": ["r²SCAN relaxation of the crystal, and its stresses in each functional, in the DFT code (4 atoms): 23 s on 16 vCPUs (AMD EPYC).", "r²SCAN relaxation of the clean face in the DFT code (14 atoms): 7 s on 16 vCPUs (AMD EPYC).", "r²SCAN relaxation, 3 runs (84 to 85 atoms): 7 to 8 s each on one H100.", "r²SCAN single point, with a search for lower electronic states, in the DFT code, 4 runs (84 to 85 atoms): 14 to 22 s each on one H100.", "PBEsol single point, with a search for lower electronic states, in the DFT code, 4 runs (84 to 85 atoms): 11 to 19 s each on one H100.", "RPBE single point, with a search for lower electronic states, in the DFT code, 4 runs (84 to 85 atoms): 12 to 21 s each on one H100.", "r²SCAN vibrations in the DFT code (84 atoms): 19 s on one H100.", "search for forms and paths on a learned potential, 2 runs (85 atoms): 212 to 306 s each on 16 vCPUs (AMD EPYC).", "r²SCAN single points on proposed structures in the DFT code (85 atoms): 12 s on one H100.", "r²SCAN climbing-image elastic band in the DFT code (85 atoms): 18 s on one H100.", "r²SCAN vibrations, for some of the atoms, in the DFT code, 6 runs (85 atoms): 31 to 43 s each on one H100."]}